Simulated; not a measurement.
{"formula": "Ba2Ni(OH)6", "space_group": "P2_1/c", "property": "lattice thermal conductivity", "of": {"temperature_K": 300}, "method": {"name": "the phonons' Boltzmann equation with three-phonon, four-phonon and isotope scattering but none by spins, and wave-like tunnelling between branches, on forces from r²SCAN+U", "program": "The DFT code, phono3py 4.13 and FourPhonon 1.3, with our own scripts for the force constants", "known_error": "In our tests near 300 K, some in PBEsol, crystals that were too anharmonic for this method or had imaginary modes came out at 0.3 to 4 times the measured value."}, "notes": ["The forces are those of the antiferromagnetic state that was calculated, at 0 K. Heat that the spins carry is left out, and so is their scattering of phonons. That scattering would lower the lattice's part, above all where the spins are disordered. In our test at 300 K, MnF₂, MnO and MnTe, and NiO and Fe₂O₃ with a U, came out at 0.7 to 1.4 times their measured conductivities, but Cr₂O₃ at 3.4 times.", "Wavevectors q are in the reciprocal axes of the conventional cell.", "The remaining notes are on the crystal's structure and ground state.", "In our tests on oxides of divalent Mn or Ni, the gap in r²SCAN with a U was mostly too narrow, by up to 1.8 eV.", "r²SCAN+U can choose the wrong magnetic order, or give one to a crystal that really has none."], "caution": "Some of these results are doubtful; see the notes after them.", "structure": {"cell": {"a": 5.983, "b": 6.26, "c": 10.329, "beta": 125.08}, "sites": [["Ba", "4e", 0.2686, 0.0636, 0.7473], ["Ni", "2a", 0, 0, 0], ["O", "4e", 0.1636, 0.0118, 0.2414], ["O", "4e", 0.2187, 0.7267, 0.0357], ["O", "4e", 0.3415, 0.2056, 0.042], ["H", "4e", 0.2675, 0.1762, 0.4684], ["H", "4e", 0.3194, 0.5801, 0.8075], ["H", "4e", 0.3054, 0.7224, 0.9807]], "relaxed_in": "r²SCAN+U (U = 2.4 eV on Ni)", "starting_structure": "a measured one from the Crystallography Open Database"}, "values": {"conductivity_W_per_m_K": null}, "ground_state": {"method": "r²SCAN+U", "program": "dft", "energy_above_hull_meV_per_atom": 0, "magnetic_order": "antiferromagnetic"}, "notes_on_the_results": {"notes": ["The conductivity isn't settled, since the calculation gives its phonons a mean width of 24.8% of their frequencies, counting none as over 100%, which is too wide for the method, whose limit is 8%. That width may be the method's error, since the crystal has stiff bonds, with phonons up to 3739 cm⁻¹, and where such bonds swing, as in a molecular ion, this method can overstate four-phonon scattering. Without four-phonon scattering, whose calculated rates are unsure once they are so high, the mean width would be 4.9%. The fitted force constants give no imaginary phonon.", "The solution itself came to 1.46 W/(m K), as a mean over directions. That and the figures below may be far off, and count as no values. In our tests, crystals that were too anharmonic mostly came out at 0.4 to 0.9 times their measured conductivities, but CuI at 4 times. The force constants were fitted to the forces in 70 randomly displaced supercells, with Born charges found by perturbation theory with PBEsol+U, on the crystal as relaxed in that, with a U of 6.2 eV on Ni.", "By direction, the solution came to 1.60 W/(m K) along a, 1.27 along b and 1.61 along c, and its principal values are 1.27, 1.46 and 1.65. The lowest lies along b.", "The heat capacity is 2.55 MJ/(m³ K). In displacements as large as classical thermal motion's, the cubic forces are 23% of the harmonic ones. The strongest bonds set that figure, which says little of a loosely held atom. Over all the modes, most of which carry little heat, the phonons' widths are on average 24.8% of their frequencies, and would be 4.9% without four-phonon scattering. Four-phonon collisions make 53% of the scattering of those that carry the heat.", "Half of the heat is carried by phonons below 40 cm⁻¹, and nine tenths below 158, in a spectrum that reaches 3739 and whose widest gap runs from 908 to 3674. Half is carried by free paths of over 5.8 nm, in modes that hold 0.49% of the heat capacity. Half is carried by phonons that are faster than 2.1 km/s, and half by those that live longer than 2.5 ps. These medians follow whichever modes still carry the heat, so more scattering can raise them.", "By frequency, in steps of 50 cm⁻¹ from zero, the shares of the heat are 66, 20, 3, 2, 1 and 3%, with 5% above 300. By branch, counted from the lowest at each wavevector, the first 6 carry 15, 42, 18, 4, 3 and 2%, and the other 84 together 17%.", "These are the 8 modes with the largest shares of the heat on this mesh of 147 wavevectors, each with its number of equivalent wavevectors, its frequency, speed and lifetime, and their joint share: branch 2 at q = (0, 1/7, 0), ×2, 20 cm⁻¹, 2.5 km/s, 14 ps, 5.4%; branch 2 at q = (1/7, 0, 0), ×2, 26 cm⁻¹, 2.5 km/s, 10 ps, 5.3%; branch 2 at q = (1/7, 1/7, 0), ×4, 29 cm⁻¹, 2.4 km/s, 7.0 ps, 5.2%; branch 2 at q = (0, 1/7, 1/3), ×4, 38 cm⁻¹, 2.2 km/s, 6.4 ps, 4.2%; branch 2 at q = (0, 0, 1/3), ×2, 34 cm⁻¹, 2.5 km/s, 7.4 ps, 4.1%; branch 3 at q = (1/7, 0, −1/3), ×2, 46 cm⁻¹, 3.7 km/s, 2.6 ps, 3.4%; branch 3 at q = (0, 1/7, 0), ×2, 24 cm⁻¹, 2.9 km/s, 6.8 ps, 3.4%; branch 2 at q = (2/7, 1/7, −1/3), ×4, 44 cm⁻¹, 2.5 km/s, 3.9 ps, 2.9%. The modes nearest Γ also stand for the longer waves that the mesh misses, so their shares, and those of the lowest frequencies, depend on the mesh. The four-phonon rates are sampled at random, so the lifetime and share of a mode that is scattered mostly that way can be far off.", "It would be 52% higher without four-phonon scattering, the same with one isotope of each element, and the same by relaxation times. Tunnelling between modes gives 72% of it, or 1.1 W/(m K), which is left out of the shares of the heat above. Our own correction for the longest sound waves, which phono3py's mesh samples poorly, gives 6% of the conductivity. In grains of 100 nm, whose walls scatter every phonon, it is 1.42 W/(m K), or 97% as much. That includes 1.1 W/(m K) of tunnelling, which was calculated again with the walls' scattering added to the modes' widths. Of the heat in those grains, tunnelling aside, half is carried below 42 cm⁻¹ and nine tenths below 195, and the lowest three branches carry 72%. With tunnelling, the conductivity within such a grain is 1.56 W/(m K) along a, 1.23 along b and 1.58 along c. Tunnelling isn't calculated again for the mean values without four-phonon scattering and with one isotope of each element, but is held at 1.1 W/(m K).", "By the fitted force constants, the lowest optical mode at Γ is 64 cm⁻¹, with 92% of its kinetic energy on Ba; and the lowest mode of the waves that double the cell, at q = (1/2, 0, 0), is 40 cm⁻¹, with 67% of its kinetic energy on Ba, 20% on O and 11% on Ni. A mode can be low because its atoms are heavy, so these shares needn't show which atom is held most loosely.", "At 300 K its phonons are strongly damped. Heat then also shifts their frequencies, which is left out, and can change the value by a third or more. The widths and the four-phonon share may be too high, and the conductivity too low, since the crystal has stiff bonds, with phonons up to 3739 cm⁻¹, and where such bonds swing, as in a molecular ion, this method can overstate four-phonon scattering. Hydrogen's zero-point motion is large, and its effect on the force constants is left out. In our test, r²SCAN gave LiH 1.5 times its measured conductivity, and NaH 3 times a pressed pellet's.", "A separate calculation of its harmonic spectrum, by frozen waves, found no imaginary mode at its own wavevectors."]}, "run_times": {"this_property": ["Drawing of randomly displaced supercells: 4 s on 4 vCPUs (Intel Xeon).", "r²SCAN+U single point, 74 runs (spin-polarised): from 11 s (90 atoms, 4 k-points) to 56 s (150 atoms, 4 k-points) on 16 vCPUs, summing to 34 min.", "PBEsol+U single point, 2 runs (30 atoms, spin-polarised): 9 s (36 k-points) and 22 s (140 k-points) on 16 vCPUs (AMD EPYC).", "PBEsol+U relaxation (30 atoms, 36 k-points, spin-polarised, 7 steps): 20 s on 16 vCPUs (AMD EPYC).", "PBEsol+U single point with band energies, 2 runs (30 atoms, 140 k-points, spin-polarised): 28 s (bands at 29 k-points) and 56 s (bands at 139 k-points) on 16 vCPUs (AMD EPYC).", "PBEsol+U DFPT permittivity and Born charges with their ground state (30 atoms, 36 k-points, further k-points of its own for the field's response, spin-polarised): 76 s on 16 vCPUs (AMD EPYC).", "phono3py and FourPhonon, phonon Boltzmann transport with three-phonon scattering and randomly sampled four-phonon processes, after a fit of force constants to given forces (30 atoms, 147 three-phonon q-points): 6.1 min on 16 vCPUs (AMD EPYC).", "Together these used 12 vCPU-hours."]}}